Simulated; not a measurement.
{"formula": "Ni3Ir", "space_group": "I4/mmm", "property": "magnetic ordering temperature, exchange couplings and magnons", "method": {"name": "r²SCAN linear response, with a classical Monte Carlo", "program": "The DFT code and UppASD 6.0.2"}, "notes": ["The spins are turned slightly, with all the electrons free to relax, and the energy is mapped on E = −Σ J e·e over pairs of unit vectors, so a positive J favours parallel spins.", "The Curie–Weiss temperature is much rougher than an ordering temperature, and can have the wrong sign where couplings compete.", "A coupling's neighbours are the number of such pairs that an atom of its first site has, on average.", "An element's sites are numbered as they come in the structure.", "The values leave out spin–orbit coupling.", "The remaining notes are on the crystal's structure and ground state.", "The magnetic orders were compared without spin–orbit coupling, which is strong on Ir, and can change which is lowest.", "r²SCAN can give a metal moments that are too large, or that the real one lacks, and can choose the wrong order."], "caution": "Some of these results are doubtful; see the notes after them.", "structure": {"cell": {"a": 3.579, "c": 7.241}, "sites": [["Ni", "2a", 0, 0, 0], ["Ni", "4d", 0, 0.5, 0.25], ["Ir", "2b", 0, 0, 0.5]], "relaxed_in": "r²SCAN", "starting_structure": "a calculated one from the Alexandria database"}, "values": {"curie_temperature_K": 761, "mean_field_temperature_K": 959, "curie_weiss_temperature_K": 931, "model_keeps_the_order": true, "magnon_bandwidth_meV": 1180, "mean_spins_with_what_they_induce_μB": {"Ni1": 0.7, "Ni2": 0.81, "Ir": 0.76}, "chief_couplings": [{"pair": "Ni1–Ir", "distance_Å": 2.53, "neighbours": 4, "J_meV": 24.4}, {"pair": "Ni2–Ni2", "distance_Å": 2.53, "neighbours": 4, "J_meV": 12.2}, {"pair": "Ni2–Ni2", "distance_Å": 3.58, "neighbours": 4, "J_meV": -0.18}, {"pair": "Ni1–Ni2", "distance_Å": 2.55, "neighbours": 8, "J_meV": 7.9}, {"pair": "Ni1–Ni2", "distance_Å": 4.39, "neighbours": 16, "J_meV": 3.6}, {"pair": "Ni2–Ir", "distance_Å": 2.55, "neighbours": 4, "J_meV": 27.0}, {"pair": "Ni2–Ir", "distance_Å": 4.39, "neighbours": 8, "J_meV": 2.4}, {"pair": "Ni1–Ni1", "distance_Å": 3.58, "neighbours": 4, "J_meV": -0.8}, {"pair": "Ni1–Ni1", "distance_Å": 5.06, "neighbours": 4, "J_meV": -9.0}]}, "ground_state": {"method": "r²SCAN", "program": "dft", "energy_above_hull_meV_per_atom": 24, "magnetic_order": "ferromagnetic"}, "notes_on_the_results": {"notes": ["In this calculation it is a metal.", "All of one atom's couplings add up to: Ni1 +178, Ni2 +228, Ir +325 meV. The model fades them out between 12 and 24 Å, and each sum is of the faded ones, though the chief couplings are given whole.", "In the model this order is stable against every small turn, so no spiral, canting or other order lies lower.", "Moments this small change their size as they turn, which the model leaves out, so the temperatures may be wrong by a factor of two or more. Couplings that oppose this order cancel 33% of those that favour it. The Monte Carlo's figure is sensitive to errors in that share.", "The magnons are from linear spin-wave theory without anisotropy, and the stiffness D of ħω = Dq² is 499 meV Å², the geometric mean of three principal values that run from 210 to 770. That is an exchange stiffness A of 13 pJ/m. But the long waves depend too much on distant couplings for that to be given as a value. The higher magnons would be broadened by the electrons' spin flips. The model holds these small moments at a fixed size, so its magnons may be far off.", "The response is on a k-mesh of 2,025 points, with a smearing of 0.1 eV.", "A metal's distant couplings converge slowly. In our test on 142 metals of up to 16 atoms, by the force theorem, a k-mesh 1.5 times as fine, with the couplings faded out by 36 Å, changed the mean-field temperature by a median 1%. It changed those stiffnesses and magnon speeds that we would give as values by a median 3%, and one in ten by over 14%, and it reversed the order's stability against small turns in 9 of the metals.", "The remaining notes are on the crystal's structure and ground state.", "Another structure of this formula, one from Alexandria in space group Pnma, lies 9 meV per atom below the crystal."]}, "run_times": {"this_property": ["r²SCAN single point (4 atoms, 400 k-points, spin-polarised, light settings): 3 s on 4 vCPUs (AMD EPYC).", "r²SCAN single point with exchange couplings (4 atoms, 2,025 k-points, spin-polarised): 6.8 min on 4 vCPUs (Intel Xeon).", "UppASD, classical Heisenberg Monte Carlo temperature scan with the model's ground state and spin waves (4 spins and 9,952 couplings per cell, supercells of some thousands of spins): 19 min on 4 vCPUs (AMD EPYC).", "Together these used 1.7 vCPU-hours."]}}